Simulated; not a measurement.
{"formula": "Pd3Zn3Al2", "space_group": "P-62m", "property": "relaxed structure and formation energy", "method": {"name": "r²SCAN", "program": "dft", "known_error": "On alloys and other crystals with few anions or none in our tests, it missed measured formation enthalpies by 0.05 eV per atom and volumes by 1.5% on average. Its competing phases and elements may have used any of our builds. Put on one zero, their energies agreed within 0.13 meV per atom in nine of ten, but about one magnetic run in fifty ended in another state."}, "notes": ["A learned potential took the relaxation's first steps, and DFT finished it. No distortion of lower symmetry was looked for, except any that an order of spins or orbitals brings, so the crystal may be unstable against one.", "The hull is built from a list of measured and predicted phases of these elements, in the same method. Most of those were relaxed by a learned potential and then loosely by DFT, which in a few left the potential's cell as it was.", "In our tests the cohesive energies of 22 transition metals missed by 0.4 eV per atom on average, and a compound carries its elements' errors in proportion.", "The states at the Fermi level are averaged over about 0.1 eV.", "The formation energy is relative to fcc Pd (ferromagnetic in r²SCAN, unlike the real metal; the moments lower that metal by about 10 meV per Pd atom), hcp Zn and fcc Al.", "Our list of phases has no other structure of this formula, so none was compared."], "structure": {"cell": {"a": 6.843, "c": 2.87}, "sites": [["Pd", "3f", 0.3807, 0, 0], ["Zn", "3g", 0.7671, 0, 0.5], ["Al", "2d", "1/3", "2/3", 0.5]], "relaxed_in": "r²SCAN", "before_relaxation": {"source": "a calculated one from the Alexandria database", "space_group": "P-62m", "cell": {"a": 6.986, "c": 2.841}, "sites": [["Pd", "3f", 0.3796, 0, 0], ["Zn", "3g", 0.7647, 0, 0.5], ["Al", "2d", "1/3", "2/3", 0.5]]}}, "values": {"formation_energy_eV_per_atom": -0.574, "energy_above_hull_meV_per_atom": 77, "cohesive_energy_eV_per_atom": 3.56, "band_gap_eV": 0.0, "states_at_fermi_level_per_eV_per_atom": 0.24, "unenhanced_sommerfeld_coefficient_mJ_per_K2_per_mol_of_atoms": 0.57, "density_g_per_cm3": 8.13, "volume_Å3_per_atom": 14.55, "magnetic_order": "none", "dimensions_of_bonding": 3, "is_polar": false, "nearest_neighbours_Å": {"Pd–Al": 2.57, "Pd–Zn": 2.69}, "neighbours": {"Pd": "4 Al at 2.57 Å, 6 Zn (4 at 2.69 and 2 at 3.01 Å) and 2 Pd at 2.87 Å", "Zn": "6 Pd (4 at 2.69 and 2 at 3.01 Å), 2 Al at 2.69 Å and 4 Zn (2 at 2.76 and 2 at 2.87 Å)", "Al": "6 Pd at 2.57 Å, 3 Zn at 2.69 Å and 2 Al at 2.87 Å"}, "lowest_mixture_of_other_formulas": [{"formula": "PdAl", "space_group": "P2_13", "share_of_atoms": 0.5, "formation_energy_eV_per_atom": -0.926, "structure_is_from": "the Materials Project"}, {"formula": "PdZn3", "space_group": "I4/mmm", "share_of_atoms": 0.5, "formation_energy_eV_per_atom": -0.376, "structure_is_from": "the Materials Project"}], "energy_above_that_mixture_meV_per_atom": 77}, "notes_on_the_results": {"notes": ["No lower state came from starting with parallel spins."]}, "run_times": {"relaxation_and_ground_state": ["The learned potential PET-MAD, first guess at the structure, which DFT may not use (8 atoms): 16 s on 4 vCPUs (AMD EPYC).", "r²SCAN single point, 5 runs (8 atoms): from 7 s (300 k-points, light settings) to 15 s (300 k-points, spin-polarised, light settings) on 4 vCPUs (AMD EPYC), summing to 62 s.", "r²SCAN relaxation (8 atoms, 468 k-points, 5 steps): 18 s on 4 vCPUs (AMD EPYC).", "r²SCAN relaxation (8 atoms, 833 k-points, 7 steps): 12 s on 16 vCPUs (AMD EPYC).", "r²SCAN single point with band energies (8 atoms, 504 k-points, bands at 186 k-points): 28 s on 4 vCPUs (AMD EPYC).", "Together these used 11 vCPU-minutes."]}}